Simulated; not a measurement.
{"formula": "BiMg2MnO6", "space_group": "R3", "property": "lattice thermal conductivity", "of": {"temperature_K": 600}, "method": {"name": "the phonons' Boltzmann equation with three-phonon, four-phonon and isotope scattering but none by electrons or spins, and wave-like tunnelling between branches, on forces from r²SCAN+U", "program": "The DFT code, phono3py 4.13 and FourPhonon 1.3, with our own scripts for the force constants", "known_error": "Our test against measurement left out runs that failed such a check."}, "notes": ["The crystal is taken as perfectly ordered, and any mixing of its elements on one kind of site, as in a solid solution, would usually lower the conductivity, and greatly if their masses differ widely.", "The forces are those of the ferromagnetic state that was calculated, at 0 K. Heat that the spins carry is left out, and so is their scattering of phonons. That scattering would lower the lattice's part, above all where the spins are disordered. In r²SCAN+U the crystal has no gap, or one of under 0.1 eV. Heat that electrons carry, which is most of a good metal's, is left out, and so is their scattering of phonons. In our test, InAs, InSb and black phosphorus, whose calculated gaps are under 0.1 eV, came within 13% of their measured conductivities. Cu, TiC and θ-TaN came within 15% of the lattice's part in published calculations that have that scattering, but W was 4 times as high. Al was about 2 to 3.5 times as high as published even without it. TiN, HfN, TaC and NbC, which were checked for their high values, were 4 to 9 times as high as published lattice parts.", "An element's sites are numbered in the order in which the structure lists them.", "The supercells' electrons are smeared by 0.2 eV, which weakens any anomaly that comes from the Fermi surface.", "Wavevectors q are in the reciprocal axes of the conventional cell.", "The vibrations are calculated without spin–orbit coupling, which can shift them with such heavy atoms.", "The remaining notes are on the crystal's structure and ground state.", "In our tests on oxides, the gap in r²SCAN with a U missed measured ones by 0.5 eV on average, and was about as often too wide as too narrow.", "r²SCAN+U can choose the wrong magnetic order, or give one to a crystal that really has none."], "caution": "Some of these results are doubtful; see the notes after them.", "values": {"conductivity_W_per_m_K": null}, "structure": {"cell": {"a": 5.222, "c": 14.027}, "sites": [["Bi", "3a", 0, 0, 0], ["Mg", "3a", 0, 0, 0.21], ["Mg", "3a", 0, 0, 0.7215], ["Mn", "3a", 0, 0, 0.515], ["O", "9b", -0.0018, 0.6427, 0.7835], ["O", "9b", 0.0681, 0.3748, 0.2736]], "relaxed_in": "r²SCAN+U (U = 1.7 eV on Mn)", "starting_structure": "a calculated one from the Alexandria database"}, "ground_state": {"method": "r²SCAN+U", "program": "dft", "energy_above_hull_meV_per_atom": 110, "magnetic_order": "ferromagnetic"}, "notes_on_the_results": {"notes": ["The conductivity isn't settled, since the fitted force constants miss the cubic forces by 26.5%, where the limit is 25%. That is a failure of the fit, which in a magnet or a metal can come of the electrons changing their state as the atoms move.", "The solution itself came to 2.04 W/(m K), as a mean over directions. That and the figures below may be far off, and count as no values. The force constants were fitted to the forces in 142 randomly displaced supercells, without the long-range forces of Born charges, which need a gap.", "By direction, the solution came to 2.09 W/(m K) in the plane of a and b, and 1.95 along c.", "The heat capacity is 3.51 MJ/(m³ K). In displacements as large as classical thermal motion's, the cubic forces are 23% of the harmonic ones. The strongest bonds set that figure, which says little of a loosely held atom. Over all the modes, most of which carry little heat, the phonons' widths are on average 7.3% of their frequencies. Four-phonon collisions make 13% of the scattering of those that carry the heat.", "Half of the heat is carried by phonons below 50 cm⁻¹, and nine tenths below 205, in a spectrum that reaches 622. Half is carried by free paths of over 22 nm, in modes that hold 0.22% of the heat capacity. Half is carried by phonons that are faster than 3.3 km/s, and half by those that live longer than 5.3 ps. These medians follow whichever modes still carry the heat, so more scattering can raise them.", "By frequency, in steps of 50 cm⁻¹ from zero, the shares of the heat are 50, 34, 1, 4, 2, 3 and 2%, with 4% above 350. By branch, counted from the lowest at each wavevector, the first 6 carry 24, 30, 31, 2, 1 and 2%, and the other 24 together 10%.", "These are the 8 modes with the largest shares of the heat on this mesh of 1,089 wavevectors, each with its number of equivalent wavevectors, its frequency, speed and lifetime, and their joint share: branch 3 at q = (1/11, 0, 0), ×6, 44 cm⁻¹, 6.3 km/s, 12 ps, 11.9%; branch 1 at q = (1/11, 0, 0), ×6, 23 cm⁻¹, 3.3 km/s, 20 ps, 5.3%; branch 3 at q = (0, 0, 1/3), ×2, 46 cm⁻¹, 5.5 km/s, 15 ps, 5.3%; branch 2 at q = (1/11, 0, 0), ×6, 26 cm⁻¹, 3.8 km/s, 13 ps, 4.6%; branch 3 at q = (1/11, 0, 1/3), ×6, 64 cm⁻¹, 5.6 km/s, 5.3 ps, 4.1%; branch 2 at q = (0, 1/11, 1/3), ×6, 38 cm⁻¹, 3.6 km/s, 12 ps, 4.0%; branch 1 at q = (0, 1/11, 1/3), ×6, 35 cm⁻¹, 3.1 km/s, 15 ps, 3.8%; branch 3 at q = (0, 1/11, 1/3), ×6, 62 cm⁻¹, 5.4 km/s, 4.2 ps, 3.1%. The modes nearest Γ also stand for the longer waves that the mesh misses, so their shares, and those of the lowest frequencies, depend on the mesh.", "It would be 11% higher without four-phonon scattering, the same with one isotope of each element, and the same by relaxation times, which treat every collision as resisting the flow. Tunnelling between modes gives 33% of it, or 0.67 W/(m K), which is left out of the shares of the heat above. Our own correction for the longest sound waves, which phono3py's mesh samples poorly, gives 13% of the conductivity. In grains of 100 nm, whose walls scatter every phonon, it is 1.71 W/(m K), or 84% as much. That includes 0.67 W/(m K) of tunnelling, which was calculated again with the walls' scattering added to the modes' widths. Of the heat in those grains, tunnelling aside, half is carried below 61 cm⁻¹ and nine tenths below 276, and the lowest three branches carry 80%. With tunnelling, the conductivity within such a grain is 1.75 W/(m K) along a, 1.75 along b and 1.62 along c. Tunnelling isn't calculated again for the mean values without four-phonon scattering and with one isotope of each element, but is held at 0.67 W/(m K).", "By the fitted force constants, the lowest optical mode at Γ is 143 cm⁻¹, moving the atoms mostly along c, with 43% of its kinetic energy on Bi, 32% on O (18% on O2 and 14% on O1), 13% on Mg (13% on Mg2) and 12% on Mn; and the lowest mode of the waves that double the cell, at q = (1/2, 0, 1/2), is 53 cm⁻¹, with 76% of its kinetic energy on Bi and 16% on O (11% on O2). A mode can be low because its atoms are heavy, so these shares needn't show which atom is held most loosely.", "At 600 K its phonons are strongly damped. Heat then also shifts their frequencies, which is left out, and can change the value by a third or more.", "A separate calculation of its harmonic spectrum, by frozen waves, found no imaginary mode at its own wavevectors."]}, "run_times": {"this_property": ["Drawing of randomly displaced supercells: 2 s on 4 vCPUs (Intel Xeon).", "r²SCAN+U single point, 146 runs (spin-polarised): from 20 s (30 atoms, 50 k-points) to 1.9 min (50 atoms, 30 k-points) on 16 vCPUs, summing to 1.8 h.", "phono3py and FourPhonon, phonon Boltzmann transport with three-phonon scattering and randomly sampled four-phonon processes, after a fit of force constants to given forces (10 atoms, 1,089 three-phonon q-points): 4.1 min on 16 vCPUs (AMD EPYC).", "Together these used 30 vCPU-hours."]}}